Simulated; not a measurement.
{"formula": "Tl3ScF6", "space_group": "Fm-3m", "property": "refractive index and optical absorption", "method": {"name": "r²SCAN by independent particles, moved to HSE06's gap, without excitons, local fields, phonons or spin–orbit coupling", "program": "dft", "known_error": "In our tests on 54 crystals with direct gaps over 1.2 eV, it missed the refractive index measured below the gap by 3% on average, while Abbe numbers were about a quarter too high, and absorption near the edge was often only half the measured."}, "notes": ["The onsets share the error of HSE06's gap. In our tests on ten halides of Tl or Pb, HSE06 without spin–orbit coupling missed the measured gap by 0.3 eV on average, either way.", "In our tests on five halides of Tl or Pb, HSE06's gap with the coupling was 0.4 to 1.0 eV narrower than the measured one.", "The remaining notes are on the crystal's structure and ground state.", "The gap of a halide in r²SCAN is typically 25 to 35% too narrow, by our tests.", "With spin–orbit coupling a gap in r²SCAN is usually too narrow, so it needn't be nearer the real one than the gap without."], "caution": "Some of these results are doubtful; see the notes after them.", "values": {"refractive_index_at_long_wavelengths": 1.79, "electronic_permittivity": 3.2, "refractive_index_at_589_nm": 1.83, "abbe_number": 25, "onset_of_direct_absorption_at_1_per_μm_eV": 4.38, "onset_above_band_gap_eV": 0.37, "onset_of_direct_absorption_at_10_per_μm_eV": 4.42, "direct_absorption_at_589_nm_per_μm": 0, "efficiency_of_an_ideal_solar_cell_0.5_μm_thick_by_direct_absorption_percent": 0.0}, "structure": {"cell": {"a": 9.208}, "sites": [["Tl", "4a", 0, 0, 0], ["Tl", "8c", 0.25, 0.25, 0.25], ["Sc", "4b", 0.5, 0.5, 0.5], ["F", "24e", 0.282, 0, 0]], "relaxed_in": "r²SCAN", "starting_structure": "a calculated one from the Materials Cloud three-dimensional crystals database, as copied in the data set Massive Atomic Diversity"}, "ground_state": {"method": "r²SCAN", "program": "dft", "energy_above_hull_meV_per_atom": 51, "magnetic_order": "none"}, "notes_on_the_results": {"notes": ["Every transition is moved up by 0.67 eV, which makes the least direct gap 4.38 eV, as in HSE06. The band gap in HSE06 is 4.00 eV, and without phonons nothing is absorbed between the two.", "The transition across r²SCAN's least direct gap, at W, is allowed: its Kane energy 2|p|²/m is 1.08 eV, as a mean over polarisations.", "Up to 11 eV, the mean ε₂, smoothed, has peaks of 1.5 at 4.6 eV, 2.8 at 5.2 eV, 3.8 at 7.3 eV and 5.6 at 8.5 eV.", "Spin–orbit coupling, which is left out, narrows the least direct gap by 0.27 eV, and may move the onsets by as much.", "The remaining notes are on the crystal's structure and ground state.", "The crystal lies 51 meV per atom above another structure of this formula, one from our own calculations in space group C2/c."]}, "run_times": {"this_property": ["HSE06 single point with band energies (10 atoms, 3×3×3 k-mesh, bands at 2 k-points): 9 s on 16 vCPUs (AMD EPYC).", "r²SCAN single point with independent-particle optics, 2 runs (10 atoms, 5×5×5 k-mesh): 6 s (1 k-point for the optics, 26 empty bands) and 29 s (44 empty bands) on 4 vCPUs (AMD EPYC).", "Together these used 4.7 vCPU-minutes."]}}